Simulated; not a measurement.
{"formula": "Li4PbFeO6", "space_group": "C2", "property": "relaxed structure and formation energy", "method": {"name": "r²SCAN+U (U = 2.5 eV on Fe)", "program": "our DFT code", "known_error": "On oxides and halides with a U in our tests, it missed measured formation enthalpies by 0.03 eV per atom and volumes by 1% on average. Its competing phases and elements may have used any of our builds. Put on one zero, their energies agreed within 0.13 meV per atom in nine of ten, but about one magnetic run in fifty ended in another state."}, "notes": ["The values with spin–orbit coupling rest on a further run, with no atom moved and the spins started along c. All the others leave it out. In our tests on six compounds, our DFT code and VASP differed by 0.01 eV per atom on average in the coupling's effect on the formation energy.", "The hull is built from a list of measured and predicted phases of these elements, in the same method. Most of those were relaxed by a learned potential and then loosely by DFT, which in a few left the potential's cell as it was.", "The energies of the metals with a U, and of O₂, F₂ and Cl₂, each have a shift that is fitted to measured formation enthalpies.", "A label such as Li1 counts that element's sites, in the structure's order.", "The formation energy is relative to bcc Li, fcc Pb, Fe's fitted energy and O₂'s fitted energy.", "Our list of phases has no other structure of this formula, so none was compared.", "Its gap is called direct or indirect in the zone of the magnetic cell, which is twice as large as the crystal's primitive cell and folds its bands.", "In our tests on oxides, the gap in r²SCAN with a U missed measured ones by 0.5 eV on average, and was about as often too wide as too narrow.", "r²SCAN+U can choose the wrong magnetic order, or give one to a crystal that really has none."], "caution": "Some of these results are doubtful; see the notes after them.", "structure": {"cell": {"a": 5.163, "b": 9.346, "c": 5.09, "beta": 107.3}, "sites": [["Li", "2a", 0, 0, 0], ["Li", "2a", 0, 0.3071, 0], ["Li", "2a", 0, 0.6244, 0], ["Li", "2b", 0, 0.1505, 0.5], ["Pb", "2b", 0, 0.8136, 0.5], ["Fe", "2b", 0, 0.4878, 0.5], ["O", "4c", 0.2256, 0.4878, 0.2786], ["O", "4c", 0.2336, 0.3407, 0.743], ["O", "4c", 0.2338, 0.6439, 0.7443]], "relaxed_in": "r²SCAN+U (U = 2.5 eV on Fe)", "before_relaxation": {"source": "a calculated one from the Open Quantum Materials Database", "space_group": "C2", "cell": {"a": 5.216, "b": 9.175, "c": 5.161, "beta": 109.07}, "sites": [["Li", "2a", 0, 0, 0], ["Li", "2a", 0, 0.3164, 0], ["Li", "2a", 0, 0.6425, 0], ["Li", "2b", 0, 0.156, 0.5], ["Pb", "2b", 0, 0.8162, 0.5], ["Fe", "2b", 0, 0.4879, 0.5], ["O", "4c", 0.2184, 0.4899, 0.276], ["O", "4c", 0.2374, 0.337, 0.7462], ["O", "4c", 0.2392, 0.6434, 0.7471]]}}, "values": {"formation_energy_eV_per_atom": -1.722, "energy_above_hull_meV_per_atom": 36, "band_gap_eV": 0.62, "gap_is_direct": false, "least_direct_gap_eV": 0.75, "density_g_per_cm3": 5.48, "volume_Å3_per_atom": 9.77, "magnetic_order": "antiferromagnetic", "kind_of_order_is_decided_in_this_method": true, "net_moment_μB_per_formula_unit": 0.0, "formation_energy_with_spin_orbit_eV_per_atom": -1.703, "band_gap_with_spin_orbit_eV": 0.61, "dimensions_of_bonding": 3, "is_polar": true, "nearest_neighbours_Å": {"Fe–O": 1.85, "Li–O": 2.0, "Pb–O": 2.12}, "neighbours": {"Li1, Li2 and Li4": "6 O at 2.05 to 2.29 Å [LiO₆ octahedron, uneven bonds, angles 77 to 99°]", "Li3": "6 O (2 at 2.00, 2 at 2.03 and 2 at 2.57 Å) [LiO₆ octahedron, uneven bonds, angles 76 to 101°]", "Pb": "6 O (2 at 2.12, 2 at 2.15 and 2 at 2.23 Å) [PbO₆ octahedron, angles 77 to 96°]", "Fe": "6 O (2 at 1.85, 2 at 2.00 and 2 at 2.06 Å) [FeO₆ octahedron, uneven bonds]", "O1": "1 Fe at 1.85 Å, 4 Li (1 at 2.00, 1 at 2.15 and 2 at 2.29 Å) and 1 Pb at 2.23 Å", "O2": "1 Fe at 2.00 Å, 4 Li (3 at 2.05 to 2.29 and 1 at 2.57 Å) and 1 Pb at 2.12 Å", "O3": "4 Li at 2.03 to 2.20 Å, 1 Fe at 2.06 Å and 1 Pb at 2.15 Å"}, "shortest_distances_of_other_pairs_Å": {"Li–Li": 2.83, "Li–Fe": 2.85, "Li–Pb": 3.0, "Pb–Fe": 3.04}, "lowest_mixture_of_other_formulas": [{"formula": "Li2FeO3", "space_group": "P-1", "share_of_atoms": 0.5, "formation_energy_eV_per_atom": -1.86, "structure_is_from": "the Materials Project"}, {"formula": "Li2PbO3", "space_group": "C2/c", "share_of_atoms": 0.5, "formation_energy_eV_per_atom": -1.657, "structure_is_from": "the Materials Project"}], "energy_above_that_mixture_meV_per_atom": 36}, "notes_on_the_results": {"notes": ["DFT reaches this structure both by itself and after a learned potential has taken the relaxation's first steps. No distortion of lower symmetry was looked for, except any that an order of spins or orbitals brings, so the crystal may be unstable against one.", "Through their 6 O, Li1 to Li3 each share edges with 8 Li, 2 Pb and 2 Fe, and corners with 2 Li (Li–O–Li 168 to 175°), 2 Pb and 2 Fe. Through its 6 O, Li4 shares edges with 6 Li, 3 Pb and 3 Fe, and corners with 6 Li (Li–O–Li 168 to 175°). Through its 6 O, Pb shares edges with 9 Li and 3 Fe, and corners with 6 Li. Through its 6 O, Fe shares edges with 9 Li and 3 Pb, and corners with 6 Li.", "Occupations of the d shells' natural orbitals, out of 1 for each spin, with U = 2.5 eV on Fe: Fe, majority 1.00 × 3, 0.99, 0.72 and minority 0.39, 0.32, 0.14 × 2, 0.11.", "The electrons with a U may settle in several states, and this is the lowest that a search found in this cell.", "Spin–orbit coupling changes the gap by at most a third, and on average narrows the direct gaps by under a third of the least one, so the bands are taken not to be inverted by it."]}, "run_times": {"relaxation_and_ground_state": ["The learned potential PET-OMat, first guess at the structure, which DFT may not use (12 atoms): 9 s on 4 vCPUs (AMD EPYC).", "Our DFT code, r²SCAN+U single point, 19 runs: from 8 s (12 atoms, 96 k-points, light settings) to 54 s (12 atoms, 100 k-points, spin-polarised) on 4 vCPUs, summing to 7.4 min.", "Our DFT code, r²SCAN+U single point, 10 runs (spin-polarised): from 8 s (24 atoms, 48 k-points, light settings) to 50 s (24 atoms, 168 k-points) on 16 vCPUs, summing to 2.9 min.", "Our DFT code, r²SCAN+U search for the lowest filling of the orbitals, 4 runs (spin-polarised, light settings): from 13 s (24 atoms, 12 k-points) to 92 s (12 atoms, 3×3×3 k-mesh) on 4 vCPUs, summing to 4.0 min.", "Our DFT code, r²SCAN+U relaxation, 3 runs (12 atoms, spin-polarised): from 19 s (80 k-points, 7 steps) to 26 s (100 k-points, 6 steps) on 16 vCPUs, summing to 65 s.", "Our DFT code, r²SCAN+U single point with band energies, 4 runs (24 atoms, spin-polarised): from 13 s (60 k-points, bands at 15 k-points) to 58 s (168 k-points, bands at 308 k-points) on 16 vCPUs, summing to 2.4 min.", "Our DFT code, r²SCAN+U+SOC single point with band energies, 2 runs (24 atoms, 60 k-points): 23 s (bands at 15 k-points) and 31 s (with a search for the band edges over many further k-points) on 16 vCPUs (AMD EPYC).", "Together these used 2.7 vCPU-hours."]}}